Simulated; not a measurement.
{"formula": "Pr4Si2O7Se3", "space_group": "I4_1/amd", "property": "electric field gradients and quadrupole couplings", "method": {"name": "r²SCAN", "program": "our DFT code", "known_error": "In our tests on 74 crystals, 83 quadrupole couplings of various elements lay typically 10% from the measured ones, and within 25% four times in five, though small ones can be far off."}, "notes": ["The gradients are for atoms at rest. Vzz is the tensor's principal value of largest size. A coupling is the size of eQVzz/h, for the isotope's tabulated quadrupole moment Q (Stone, IAEA, INDC(NDS)-0833, 2021). A site's number counts its element's sites in the structure's order.", "Any hyperfine field from the 4f moments of Pr is left out.", "The remaining notes are on the crystal's structure and ground state.", "Pr is calculated as trivalent, with its 4f electrons held in the core, so their moment and levels are left out. Its PAW file is pslibrary's, regenerated with an added f projector that was set by agreement with VASP.", "Pr's filled 4f level can really lie above the anions' bands, and narrow the gap greatly.", "The gap in r²SCAN is usually too narrow, unless a real 4f level lies inside it."], "caution": "Some of these results are doubtful; see the notes after them.", "structure": {"origin_choice": 2, "cell": {"a": 12.203, "c": 14.601}, "sites": [["Pr", "16g", 0.1722, 0.4222, 0.875], ["Pr", "16h", 0, 0.0097, 0.3343], ["Si", "16h", 0, 0.1261, 0.094], ["O", "8e", 0, 0.25, 0.1385], ["O", "16h", 0, 0.0256, 0.1695], ["O", "32i", 0.1168, 0.1094, 0.0416], ["Se", "4a", 0, 0.75, 0.125], ["Se", "4b", 0, 0.25, 0.375], ["Se", "16f", 0.3532, 0, 0]], "relaxed_in": "r²SCAN", "starting_structure": "a calculated one from the Materials Project"}, "values": {"sites": {"Pr1": {"Vzz_1e21_V_per_m2": null}, "Pr2": {"Vzz_1e21_V_per_m2": null}, "Si": {"Vzz_1e21_V_per_m2": -2.74, "asymmetry": 0.92}, "O1": {"Vzz_1e21_V_per_m2": 8.14, "asymmetry": 0.14, "Vzz_axis": "at right angles to c", "isotope": "17O", "quadrupole_coupling_size_MHz": 5.04, "highest_NQR_line_MHz": 1.51}, "O2": {"Vzz_1e21_V_per_m2": 4.26, "asymmetry": 0.43, "Vzz_axis": "towards a neighbouring Si", "isotope": "17O", "quadrupole_coupling_size_MHz": 2.64, "highest_NQR_line_MHz": 0.764}, "O3": {"Vzz_1e21_V_per_m2": 4.36, "asymmetry": 0.33, "Vzz_axis": "towards a neighbouring Si", "isotope": "17O", "quadrupole_coupling_size_MHz": 2.7, "highest_NQR_line_MHz": 0.794}, "Se1": {"Vzz_1e21_V_per_m2": -11.2, "asymmetry": 0.0}, "Se2": {"Vzz_1e21_V_per_m2": -8.31, "asymmetry": 0.0}, "Se3": {"Vzz_1e21_V_per_m2": 8.35, "asymmetry": 0.27}}}, "ground_state": {"method": "r²SCAN", "program": "our DFT code", "energy_above_hull_meV_per_atom": 0, "magnetic_order_without_4f_moments": "none"}, "notes_on_the_results": {"notes": ["In 10²¹ V/m², Vzz comes out as +5.33 (asymmetry 0.96) at Pr1 and −11.7 (asymmetry 0.04) at Pr2. That isn't given as a value, since the 4f electrons are frozen as a round shell, which leaves out their own gradient.", "By Löwdin's projections, O1's p orbital along the axis of Vzz holds 1.59 electrons, and the two across it 1.79 each on average; O2's p orbital along the axis of Vzz holds 1.63 electrons, and the two across it 1.73 each on average; O3's p orbital along the axis of Vzz holds 1.63 electrons, and the two across it 1.74 each on average. These counts move charge from anions to cations, so they compare only between sites with like neighbours, and to about 0.03 electron. In our tests such counts followed large changes of a gradient, but not always those of about 10%.", "Where the asymmetry is near 1, Vzz's sign and axis say little."]}, "run_times": {"this_property": ["Our DFT code, r²SCAN single point with electric field gradients (64 atoms, 45 k-points): 32 s on 16 vCPUs (AMD EPYC).", "Our DFT code, r²SCAN single point (64 atoms, 45 k-points): 98 s on 16 vCPUs (Intel Xeon).", "Together these used 35 vCPU-minutes."]}}